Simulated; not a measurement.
{"formula": "LaMnSe3", "space_group": "Pnma", "property": "magnetic ground state among collinear orders", "method": {"name": "r²SCAN", "program": "dft", "known_error": "On metals of V to Ni other than oxides and halides in our tests, it told rightly whether a magnet has a net moment or is an antiferromagnet in 82 of 96, made strong magnets' net moments 14% too large on average, and gave moments to 13 of 22 that have no magnetic order. Its competing phases and elements may have used any of our builds. Put on one zero, their energies agreed within 0.13 meV per atom in nine of ten, but about one magnetic run in fifty ended in another state."}, "notes": ["The moments are spins alone, and a site's is that within a sphere whose radius is about 0.4 of its atom's shortest bond.", "A label such as Se1 counts that element's sites, in the structure's order.", "The polarisation is averaged over about 0.1 eV.", "Moments that are too large can reverse the polarisation's sign, as they do in iron.", "In our tests r²SCAN made most magnetic metals' net moments too large, a few by over half. A weak moment can be several times too large, and even a large one may not be real.", "Without a U, r²SCAN can turn an insulating sulfide or selenide with moments into a metal, as r²SCAN did GaV₄S₈ in our tests, though most such metals had no gap in HSE06 either."], "caution": "Some of these results are doubtful; see the notes after them.", "values": {"magnetic_order": "ferromagnetic", "kind_of_order_is_decided_in_this_method": true, "net_moment_μB_per_formula_unit": 4.0, "magnetisation_T": 0.4, "site_moments_μB": {"La": 0.03, "Mn": 3.98, "Se1": -0.06, "Se2": -0.11, "Se3": -0.08}, "spin_polarisation_at_fermi_level_percent": 99, "list_of_orders": [{"order": "parallel spins", "energy_meV_per_magnetic_atom": 0}, {"order": "spins opposed in half of the Mn–Mn pairs at 3.63 Å and 3/4 at 6.82 Å", "energy_meV_per_magnetic_atom": 47}, {"order": "spins opposed in 1/4 of the Mn–Mn pairs at 3.63 Å and 5/8 at 6.82 Å", "energy_meV_per_magnetic_atom": 51}, {"order": "spins opposed in all of the Mn–Mn pairs at 3.63 Å and 3/4 at 6.82 Å", "energy_meV_per_magnetic_atom": 55}]}, "structure": {"cell": {"a": 8.207, "b": 4.077, "c": 13.888}, "sites": [["La", "4c", 0.095, 0.25, 0.1712], ["Mn", "4c", 0.3411, 0.25, 0.946], ["Se", "4c", 0.1917, 0.25, 0.7863], ["Se", "4c", 0.3461, 0.25, 0.5055], ["Se", "4c", 0.4808, 0.25, 0.1105]], "relaxed_in": "r²SCAN", "starting_structure": "a calculated one from the Open Quantum Materials Database"}, "ground_state": {"method": "r²SCAN", "program": "dft", "energy_above_hull_meV_per_atom": 42}, "notes_on_the_results": {"notes": ["By their coarse meshes of k-points, the list's energies can be several meV off.", "This is the lowest state found from 11 collinear starts. The list's distances and energies, per Mn, are from rougher runs with fewer k-points, on the structure relaxed from parallel spins. With the two compared states relaxed and with the full k-points, the best other state lies 35 meV per Mn higher. The list leaves out further states, from +57 up.", "The best other state, which lay at +47 meV per Mn in the rougher runs, has relaxed into a structure that differs from the ground state's by a strain of up to 3.1% and shifts of up to 0.12 Å. A start with parallel spins that is relaxed from there reaches no clearly lower form.", "The minority spin has a gap of 0.56 eV, with the Fermi level within 0.05 eV of its lower edge."]}}